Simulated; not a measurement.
{"formula": "La3AlCrS7", "space_group": "P2_1", "property": "band gap and magnetic moments under pressure", "method": {"name": "r²SCAN, from cells of slightly less and more volume with the shape and atoms relaxed, at 0 K", "program": "dft", "known_error": "In our tests of r²SCAN on nine mostly stiff crystals without moments, the gap's dE/d ln V was on average 1.0 eV from the measured one and its dE/dP 7 meV per GPa, though a soft crystal's error per GPa can be many times that, and those tests say nothing of a magnet's slopes."}, "notes": ["The remaining notes are on the crystal's structure and ground state.", "r²SCAN can choose the wrong magnetic order, or give one to a crystal that really has none."], "caution": "Some of these results are doubtful; see the notes after them.", "values": {"gap_slope_with_pressure_meV_per_GPa": -22.7, "gap_slope_with_log_volume_eV": 1.38, "least_direct_gap_slope_with_log_volume_eV": 1.39, "log_moment_slope_with_log_volume": 0.26, "hydrostatic_bulk_modulus_GPa": 61.1}, "structure": {"cell": {"a": 10.283, "b": 6.082, "c": 17.649, "beta": 90.1}, "sites": [["La", "2a", 0.0046, 0, 0.131], ["La", "2a", 0.0548, 0.4975, 0.3178], ["La", "2a", 0.2017, 0.4884, 0.5634], ["La", "2a", 0.3012, 0.9906, 0.9368], ["La", "2a", 0.4429, 0.9922, 0.1811], ["La", "2a", 0.4902, 0.4922, 0.3674], ["Al", "2a", 0.2483, 0.9126, 0.4178], ["Al", "2a", 0.2502, 0.4144, 0.0836], ["Cr", "2a", 0.2493, 0.2779, 0.7512], ["Cr", "2a", 0.2503, 0.7775, 0.7497], ["S", "2a", 0.0598, 0.4958, 0.7077], ["S", "2a", 0.0611, 0.7654, 0.4606], ["S", "2a", 0.0922, 0.9951, 0.8248], ["S", "2a", 0.0972, 0.2673, 0.0074], ["S", "2a", 0.218, 0.2694, 0.1996], ["S", "2a", 0.2233, 0.0322, 0.6392], ["S", "2a", 0.2473, 0.2773, 0.4169], ["S", "2a", 0.2471, 0.7785, 0.0834], ["S", "2a", 0.2801, 0.5316, 0.8617], ["S", "2a", 0.2818, 0.7684, 0.3022], ["S", "2a", 0.4057, 0.7684, 0.4911], ["S", "2a", 0.4098, 0.5579, 0.6786], ["S", "2a", 0.4379, 0.0584, 0.7941], ["S", "2a", 0.4391, 0.2697, 0.0425]], "relaxed_in": "r²SCAN", "starting_structure": "a calculated one from the Materials Project"}, "ground_state": {"method": "r²SCAN", "program": "dft", "energy_above_hull_meV_per_atom": 0, "band_gap_eV": 0.7, "magnetic_order": "ferrimagnetic", "kind_of_order_is_decided_in_this_method": false}, "notes_on_the_results": {"notes": ["With 2% less and more volume (steps of 0.02 in ln V), and the shape and atoms relaxed, in the same magnetic order, the pressure changes by +1.28 and −1.16 GPa, which is a bulk modulus of 61.1 GPa. Each 1% of volume changes a by 0.27%, b by 0.49% and c by 0.24%, and the angles too.", "The r²SCAN gap changes by −28 meV when squeezed and by +27 meV when stretched, so dE/d ln V is 1.38 eV and dE/dP is −22.7 meV per GPa.", "The least direct gap changes by −26 meV when squeezed and by +29 meV when stretched, so its dE/d ln V is 1.39 eV and its dE/dP is −22.8 meV per GPa.", "The integral of the spin density's size, which is 0.34 μB per atom, changes by −0.54% when squeezed and by +0.51% when stretched, so d ln m/d ln V is 0.26.", "Its elastic constants didn't settle whether the structure is mechanically stable, and these results are for it with its symmetry kept.", "The remaining notes are on the crystal's structure and ground state.", "The crystal's relaxation began in space group P6_3 with 24 atoms in the primitive cell, and didn't keep that symmetry.", "The magnetic order is undecided, since the states that were compared may fill their orbitals differently. Its opposed Cr moments are equal, as in an antiferromagnet, and it counts as ferrimagnetic only because no symmetry relates their sites.", "Against the structure on which the magnetic orders were first compared, the lowest one's relaxation shifts atoms by up to 0.22 Å.", "Without a U, the gap in r²SCAN of a compound with moments on an open d shell can be several times too narrow."]}, "run_times": {"this_property": ["r²SCAN relaxation in a fixed cell, 9 runs (48 atoms, 40 k-points, spin-polarised): from 4.6 min (4 steps) to 8.4 min (7 steps) on 16 vCPUs (AMD EPYC), summing to 56 min.", "r²SCAN single point with band energies, 3 runs (48 atoms, 40 k-points, bands at 43 k-points, spin-polarised): 3.2 to 3.9 min each on 16 vCPUs (AMD EPYC), summing to 10 min.", "Together these used 18 vCPU-hours."]}}